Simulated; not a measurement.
{"formula": "Mg15Sn", "space_group": "P-6m2", "property": "optical response and colour of a metal", "method": {"name": "r²SCAN", "program": "dft", "known_error": "In our tests on 21 metals, its reflectance near 633 nm missed the measured one by 4 percentage points in the median, but by 19 to 28 in copper, TiN and AuAl₂, and in an earlier test by 38 in VN."}, "notes": ["The spectrum is that of independent particles, without local fields or spin–orbit coupling. The free electrons' damping isn't calculated, but taken as 0.1 eV. The transitions between bands are smeared by 0.1 eV, and their lifetimes, which would smooth peaks and dips, are left out.", "A reflectance is a flat surface's at normal incidence, and the colour is that of its mirror reflection in daylight. They and ε are means over polarisations. The film is free-standing and has that mean ε, and the sunlight is AM1.5G. The sphere is far smaller than the wavelength, and a value for a range is a mean over photon energy.", "The lowest plasmon is taken as the first energy at which ε₁ rises through zero with an ε₂ under 2, or under 5 if that zero is sharp. The strongest peak of energy loss can lie far higher. Over 8 eV ε₁ often grazes zero, so the plasmon can be many eV wide, and another zero could have counted. Its energy hasn't been tested against measurement."], "structure": {"cell": {"a": 6.346, "c": 10.352}, "sites": [["Mg", "1a", 0, 0, 0], ["Mg", "2h", "1/3", "2/3", 0.2483], ["Mg", "3j", 0.5007, 0.4993, 0], ["Mg", "3k", 0.4988, 0.5012, 0.5], ["Mg", "6n", 0.8328, 0.1672, 0.2502], ["Sn", "1b", 0, 0, 0.5]], "relaxed_in": "r²SCAN", "starting_structure": "a calculated one from the Materials Project"}, "values": {"unscreened_plasma_energy_of_free_electrons_eV": 5.43, "polarisation_of_plasmon_and_onset": "none, as they are those of the mean ε", "lowest_plasmon_eV": 11.26, "interband_onset_eV": null, "reflectance_percent": {"450 nm": 89, "550 nm": 89, "633 nm": 88, "650 nm": 88}, "permittivity_at_633_nm": {"ε1": -32, "ε2": 13}, "interband_ε2": {"0.5 eV": 165, "0.75 eV": 109, "1 eV": 76, "1.25 eV": 45, "1.5 eV": 28, "2 eV": 12, "3 eV": 3.3, "5 eV": 0.64}, "plasmonic_quality_−ε1/ε2_at_633_nm": 2.4, "colour_CIELAB": {"L*": 95, "a*": 0, "b*": 0, "C*": 0}, "sunlight_absorbed_by_an_opaque_piece_percent": 12, "daylight_through_a_10_nm_film_percent": 21, "width_of_hyperbolic_range_eV": 0.0, "absorption_of_a_small_sphere_in_water_um2_per_um3": {"400 to 700 nm": 5.3, "700 to 1350 nm": 1.3}, "mean_interband_ε2_from_800_to_2500_nm": 80}, "ground_state": {"method": "r²SCAN", "program": "dft", "energy_above_hull_meV_per_atom": 29, "magnetic_order": "none"}, "notes_on_the_results": {"notes": ["With the transitions between bands, the lowest plasmon lies at 11.26 eV, where the mean ε₁ rises through zero and ε₂, with the free electrons' part, is 0.07.", "The mean ε₂ of the transitions between bands is already over 1 at 0.3 eV, the lowest energy that is looked at, so no onset is given. But it falls under 1 higher up. Counting only energies below 5 eV, it stays there longest from 4.35 eV, and that stretch lasts up to 20 eV, as far as is looked. A clear window, in which it stays under 1 just above the plasmon, is looked for only where the plasmon lies under 5 eV.", "At 633 nm, depending on the polarisation, it reflects 87% across c and 89% along c, a contrast of 2 points.", "The absorption of a small sphere of it in water has no strong, clear peak between 0.5 and 5 eV, but rises to 325 μm² per μm³ by 5 eV. The sphere's plasmon needs ε₁ near −3.5 and a small ε₂."]}, "run_times": {"this_property": ["r²SCAN single point with independent-particle optics (16 atoms, 245 k-points, 190 bands, k·p interpolation between the k-points): 2.6 min on 4 vCPUs (AMD EPYC)."]}}